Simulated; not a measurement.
{"formula": "YSbSe3", "space_group": "P2_1/m", "property": "Mössbauer parameters", "of": {"nucleus": "121Sb"}, "method": {"name": "r²SCAN+rVV10", "program": "dft", "known_error": "In our tests its isomer shifts missed 16 measured ones by 0.5 mm/s on average, and its quadrupole couplings missed 83 measured ones of various elements, three of them Sb's, by 10% in the median."}, "notes": ["The parameters are for atoms at rest. Velocities are for the γ ray of 37.13 keV. The coupling is eQVzz, for the ground level's tabulated quadrupole moment Q of −543 mb (Stone, IAEA, INDC(NDS)-0833, 2021).", "The isomer shift is against InSb, from the density at the nucleus by a straight line that is fitted to the measured shifts of 16 sites. In our tests that line put InSb itself at +0.47 mm/s, and not at zero. How well it ranks similar crystals hasn't been tested.", "Spin–orbit coupling is left out, which can move the gradients at and beside Sb. In our tests it moved some heavy elements' by next to nothing, and Bi's in Bi₂Se₃ by over half.", "The remaining notes are on the crystal's structure and ground state.", "Without spin–orbit coupling, a narrow gap in r²SCAN+rVV10 of a compound of Sb, Te, Hg or Tl can be too wide as well as too narrow."], "structure": {"cell": {"a": 7.237, "b": 4.044, "c": 9.69, "beta": 90.37}, "sites": [["Y", "2e", 0.0745, 0.25, 0.1839], ["Sb", "2e", 0.4128, 0.25, 0.7979], ["Se", "2e", 0.1, 0.25, 0.6569], ["Se", "2e", 0.4211, 0.25, 0.3424], ["Se", "2e", 0.7718, 0.25, 0.9921]], "relaxed_in": "r²SCAN+rVV10", "starting_structure": "a calculated one from the Alexandria database"}, "values": {"sites": {"Sb": {"isomer_shift_mm_per_s": -6.71, "quadrupole_coupling_mm_per_s": 4.3, "Vzz_1e21_V_per_m2": -9.81, "asymmetry": 0, "Vzz_axis": "at 37° to its shortest bond (to Se)"}}}, "ground_state": {"method": "r²SCAN+rVV10", "program": "dft", "energy_above_hull_meV_per_atom": 30, "magnetic_order": "none"}, "notes_on_the_results": {"notes": ["By Löwdin's projections, Sb's valence shell holds 1.91 s and 2.43 p electrons, of which the p orbital along the axis of Vzz holds 0.86 electrons, and the two across it 0.78 each on average. These counts move charge from anions to cations, so they compare only between sites with like neighbours, and to about 0.03 electron. In our tests an imbalance of under 0.2 electron followed the gradient poorly. In a few test crystals an s electron was worth about −19 mm/s of shift, and a p electron +1."]}, "run_times": {"this_property": ["r²SCAN+rVV10 single point with electric field gradients (10 atoms, 140 k-points): 9 s on 16 vCPUs (AMD EPYC).", "r²SCAN+rVV10 single point (10 atoms, 140 k-points): 10 s on 16 vCPUs (AMD EPYC).", "Together these used 5.1 vCPU-minutes."]}}